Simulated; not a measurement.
{"formula": "Pt4Cu7", "space_group": "P1", "property": "orbital make-up of the electronic states", "method": {"name": "r²SCAN, with Löwdin's projections of the states", "program": "our DFT code", "known_error": "In our tests on 61 crystals, our DFT code and VASP agreed within 0.05 eV on a centre and 1 point on a share nine times in ten, but another choice of orbitals often changes a share by 10 to 60% of itself, and typically moves a centre by 0.1 eV, or by 0.3 for an early metal's d and 0.7 for a metal's p."}, "notes": ["Our DFT code projects the states on free atoms' orbitals, made orthogonal by Löwdin's method, and our own script averages over energy, so counts and shares are approximate.", "A shell's centre is the mean energy of the middle 80% of its filled states, over all its element's atoms, and its marks are the means around their 10% and 90% points. Its count includes its share of the bonds, so a formally empty shell has one too.", "Energies are from the Fermi level, and states are counted down to −12 eV. A shell may have gaps between its marks, so its centre is a mean and needn't be a level. Weight in a distant band can pull a mark far out, and the centre too.", "Densities of states are of both spins, and are converged to about 5%, except beside narrow peaks and in dips. Those at the Fermi level are averaged over about 0.1 eV, so beside a steep edge they take in its tail.", "The rest of the states lies in shells that aren't named, such as most elements' outer s, or in no orbital, as between the atoms. Most metals' empty p shells aren't projected on, so their neighbours' counts and shares take in part of that weight.", "These states are calculated without spin–orbit coupling, which would split Pt 5d."], "values": {"filled_shells": {"Pt 5d": {"electrons_per_atom": 9.2, "centre_eV": -3.35, "lower_mark_eV": -5.8, "upper_mark_eV": -0.8}, "Cu 3d": {"electrons_per_atom": 9.8, "centre_eV": -2.61, "lower_mark_eV": -4.4, "upper_mark_eV": -1.3}}, "states_at_the_fermi_level_per_eV_per_atom": 0.41, "mean_states_per_eV_per_atom_in_ranges_from_the_fermi_level": {"−1.5 to 0 eV": 1.2, "−0.3 to 0 eV": 0.46, "0 to 0.3 eV": 0.38, "0 to 1.5 eV": 0.32}, "shares_at_the_fermi_level_percent": {"Pt 5d": 51, "Cu 3d": 21, "the rest": 28}, "states_at_the_fermi_level_per_eV_per_atom_of_its_element": {"Pt 5d": 0.58, "Cu 3d": 0.13}}, "structure": {"cell": {"a": 4.562, "b": 4.59, "c": 6.995, "alpha": 89.48, "beta": 83.83, "gamma": 79.97}, "sites": [["Pt", "1a", 0, 0, 0], ["Pt", "1a", 0.089, 0.8118, 0.633], ["Pt", "1a", 0.3683, 0.2649, 0.5366], ["Pt", "1a", 0.6438, 0.7171, 0.4326], ["Cu", "1a", 0.1876, 0.6242, 0.2572], ["Cu", "1a", 0.2785, 0.4492, 0.9066], ["Cu", "1a", 0.4561, 0.0927, 0.1685], ["Cu", "1a", 0.5468, 0.9023, 0.817], ["Cu", "1a", 0.7256, 0.5403, 0.0779], ["Cu", "1a", 0.8147, 0.3616, 0.7258], ["Cu", "1a", 0.9158, 0.1761, 0.3514]], "relaxed_in": "r²SCAN", "starting_structure": "a calculated one from the Alexandria database"}, "ground_state": {"method": "r²SCAN", "program": "our DFT code", "energy_above_hull_meV_per_atom": 41, "magnetic_order": "none"}, "notes_on_the_results": {"notes": ["Within 1.5 eV of the Fermi level the density of states, per eV and atom and averaged over about 0.1 eV, is highest (1.92) at the lower end of that range. Within 1.5 eV of the Fermi level it is lowest (0.28) at +1.25 eV."]}, "run_times": {"this_property": ["Our DFT code, r²SCAN single point with density of states (11 atoms, 320 k-points, 2,250-point k-mesh for the density of states): 1.8 min on 16 vCPUs (AMD EPYC)."]}}